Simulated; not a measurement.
{"material": "amorphous SiO₂/largely crystalline HfO₂ with an oxide layer of 75% Lu and 25% Al", "family": "dipole layers between amorphous silica and largely crystalline hafnia", "design": {"dopant": "Al", "codopant": "Lu", "share": 75}, "added_cations_1e14_per_cm2": {"Al": 1.81, "Lu": 5.44}, "method": "Learned potentials made this structure. NEP89 quenched the two films, and PET-MAD relaxed them, and then, with every mass set to 25 u, melted the middle of the stack at 5000 K, held it at 3200 K for 4.5 ps, cooled it to 1400 K in 9 ps and then to 100 K, and relaxed it. r²SCAN at 500 eV (PAW, Γ point, dipole correction) then relaxed it for up to 12 steps, towards 0.12 eV/Å. Atoms tagged 0 stayed where the potentials put them, and those tagged 2 moved as one body. The undoped stacks' and crystalline oxides' values were calculated beforehand in the DFT code, with the same PAW files. A threshold shift is the vacuum step of a blank, which is the same stack with a layer of HfO₂, less this stack's.", "check_against_measurements": "This method missed its check: for six elements, differences between mean shifts were 0.32 V off, where 0.25 was allowed and predicting no change gives 0.44. That supports a large change's direction, and not its size. The other quantities are unchecked. Measured with Al alone, in other stacks: +40 mV for each 10¹⁴/cm² (Suarez-Segovia et al., IEEE Electron Device Letters), and +0.12 V for 0.56 nm of its oxide (Zheng et al., IEEE Transactions on Electron Devices, 2022). No measured shift was compared for Lu.", "limits": "There is no silicon channel, gate metal or fixed charge, and the layer was put at the interface by hand. The potentials have no explicit long-range electrostatics. PET-MAD's energies favour large dipoles more than r²SCAN's do, so it probably exaggerates differences between layers. The slab's free faces can set its gap. The melt's height is fixed by an assumed volume for each oxide, which the added thickness mostly repeats.", "note": "This is one small glass. Its step scatters from glass to glass by 0.6 to 1.2 V, depending on the layer, so only the mean of many is a prediction. A state's shares are as the DFT code divides it among the atoms, and another division would give other shares.", "zero_of_the_shifts": "The blank only adds HfO₂ to HfO₂, which should shift nothing, yet its vacuum step lies 0.26 ± 0.05 V from that of the stack with no layer, for an unknown cause. So the zero of these shifts is unsure by about that much, and those from the blank were mostly more negative than the measured ones. This layer's mean shift is negative from the blank and positive from the stack with no layer, so the calculation doesn't show which way it moves a threshold.", "threshold_shift_of_all_cells_V": {"mean": -0.116, "standard_error": 0.075, "cells": 128, "mean_from_the_stack_with_no_layer": 0.149}, "r2SCAN": {"vacuum_step_hafnia_less_silica_eV": -0.985, "slab_gap_eV": 4.312, "highest_filled_state_shares": {"Si": 0.0, "O": 0.92, "Hf": 0.05, "Lu": 0.03, "Al": 0.0}, "lowest_empty_state_shares": {"Si": 0.0, "O": 0.41, "Hf": 0.58, "Lu": 0.0, "Al": 0.0}, "threshold_shift_V": -0.99, "largest_force_left_eV_per_angstrom": 0.095, "dopants": {"Al": {"effective_coordination_number": 4.35, "oxygen_bond_angstrom": 1.796, "share_of_its_oxygens_on_Si": 0.44, "share_of_its_oxygens_on_Hf": 0.67}, "Lu": {"effective_coordination_number": 4.94, "oxygen_bond_angstrom": 2.187, "share_of_its_oxygens_on_Si": 0.6, "share_of_its_oxygens_on_Hf": 0.48}}, "Si_O_Si_bridges": 39, "oxygens_on_one_Si": 18, "O_O_bonds": 0}, "structure_from_the_learned_potentials": {"cell_angstrom": [10.5, 10.5, 29.0], "elements": "Si Si O O O Si O Si Si O O Si O O Si O O O O O O Si O O Si Si Si Si O O O Si O O O O Si O Si O O O O O Si O O O Si O O Si O Si O O Si O O O Si O Si O O O O O Si O Si O O O O Hf O Hf O Hf O O Hf O Hf Hf O O Hf O O O Hf O Hf O Hf O O O Hf O Hf O Hf Hf O Hf O O O O O O O O O O O O Hf O O O O Hf Hf O O Hf O O O Hf Hf Hf O Hf O O Hf O O O Lu Lu Lu O O O Lu O Lu O Lu O Al O O O O O O Al", "tags": "01101100010001111011011010111101100111011111110010010011101000001100010021211111222212222112121221111122111221211121212122121212122221222111221111111111111111111111", "positions_angstrom": [[5.265, 9.789, 6.384], [7.573, 5.755, 9.459], [8.465, 1.644, 15.868], [4.364, 3.748, 6.789], [8.634, 5.163, 10.543], [1.497, 5.545, 12.741], [2.082, 4.79, 7.439], [4.171, 7.804, 8.397], [0.012, 1.104, 7.111], [5.395, 10.366, 10.676], [4.382, 6.175, 8.117], [0.307, 8.926, 6.119], [2.952, 1.602, 7.594], [1.482, 7.153, 12.903], [8.999, 9.174, 11.204], [1.057, 1.034, 11.757], [7.685, 6.423, 12.926], [5.263, 8.869, 7.761], [9.744, 2.799, 11.012], [9.12, 0.25, 10.949], [6.665, 4.502, 8.91], [3.912, 9.848, 10.578], [1.787, 2.925, 9.351], [0.81, 10.486, 6.222], [0.289, 8.099, 13.583], [8.231, 9.89, 6.356], [6.74, 5.981, 16.528], [6.818, 7.294, 11.95], [3.33, 2.536, 12.043], [2.663, 1.101, 14.367], [0.596, 0.721, 8.609], [6.594, 3.002, 12.774], [1.037, 4.828, 14.128], [3.448, 6.298, 5.748], [4.139, 8.991, 5.458], [7.494, 8.842, 11.791], [1.005, 4.592, 15.816], [9.523, 1.274, 13.3], [2.056, 1.378, 8.927], [5.278, 4.094, 12.983], [9.302, 8.264, 9.925], [6.837, 7.497, 17.157], [6.669, 6.751, 10.403], [6.571, 2.848, 11.114], [9.988, 4.301, 10.499], [2.128, 3.522, 16.362], [1.498, 8.148, 5.328], [10.365, 4.466, 8.916], [10.004, 1.373, 11.765], [6.758, 9.815, 5.698], [2.825, 8.132, 7.539], [5.803, 3.459, 9.815], [8.307, 6.558, 8.209], [2.994, 7.885, 5.931], [3.851, 8.329, 9.922], [2.88, 0.362, 9.854], [4.018, 3.931, 11.937], [8.932, 0.849, 6.748], [9.974, 8.63, 12.322], [9.318, 9.075, 5.43], [3.603, 5.219, 7.009], [0.397, 2.699, 7.0], [4.455, 2.186, 7.395], [5.073, 0.924, 6.558], [4.515, 4.265, 10.442], [0.536, 5.018, 11.56], [5.297, 2.321, 8.794], [10.45, 8.149, 7.538], [1.056, 3.74, 8.109], [5.393, 7.696, 12.659], [9.045, 8.014, 8.367], [8.076, 9.159, 7.789], [2.062, 5.62, 23.612], [4.268, 10.052, 17.96], [9.058, 5.62, 23.609], [9.893, 0.408, 15.02], [9.11, 6.63, 18.742], [3.814, 5.925, 19.501], [7.524, 2.43, 18.224], [7.434, 0.678, 19.45], [9.051, 2.811, 23.668], [2.057, 0.37, 23.618], [0.309, 1.662, 23.246], [0.313, 0.408, 21.662], [9.46, 2.564, 17.339], [9.064, 9.499, 22.149], [9.063, 0.371, 23.62], [0.308, 3.134, 21.86], [3.81, 6.91, 23.244], [6.751, 4.926, 17.785], [5.242, 9.852, 14.735], [5.559, 8.06, 23.671], [7.376, 5.765, 19.59], [5.555, 0.369, 23.605], [2.171, 7.744, 17.115], [7.318, 0.403, 21.662], [2.061, 4.247, 22.141], [8.952, 4.5, 20.093], [2.149, 4.444, 20.017], [9.601, 1.147, 18.832], [5.558, 3.208, 18.218], [5.645, 9.747, 20.076], [9.055, 4.245, 22.142], [7.296, 5.656, 21.662], [0.198, 5.529, 19.481], [3.812, 0.518, 19.56], [0.401, 3.871, 18.319], [5.553, 4.25, 22.145], [2.062, 2.812, 23.669], [4.854, 2.004, 16.664], [2.06, 8.062, 23.67], [3.974, 7.365, 17.939], [2.066, 9.872, 19.965], [3.155, 7.387, 15.226], [7.314, 8.38, 21.859], [0.535, 1.321, 16.485], [5.555, 5.618, 23.623], [8.892, 9.552, 20.034], [3.798, 0.401, 21.657], [0.309, 8.766, 17.697], [5.561, 9.491, 22.141], [5.552, 2.81, 23.669], [1.851, 6.772, 19.058], [3.811, 8.376, 21.852], [9.993, 7.196, 14.623], [3.805, 1.66, 23.238], [2.682, 1.322, 16.371], [3.807, 3.124, 21.844], [5.637, 4.456, 20.01], [7.309, 6.909, 23.246], [0.313, 8.38, 21.849], [0.314, 5.657, 21.657], [7.302, 3.13, 21.85], [0.149, 10.018, 19.269], [0.313, 6.914, 23.24], [2.062, 9.498, 22.143], [3.814, 5.653, 21.66], [5.584, 8.612, 18.375], [8.194, 5.908, 15.882], [6.98, 10.143, 17.828], [7.305, 1.664, 23.24], [9.065, 8.06, 23.672], [3.836, 4.431, 18.149], [5.494, 1.728, 19.564], [9.088, 7.796, 16.606], [5.904, 10.14, 12.682], [4.51, 6.285, 14.01], [6.288, 1.564, 13.463], [8.584, 9.541, 15.466], [1.14, 6.034, 16.566], [3.179, 9.367, 14.458], [7.886, 3.648, 13.374], [6.481, 0.668, 15.892], [3.44, 10.03, 12.231], [8.965, 5.215, 14.095], [0.865, 9.433, 14.281], [2.543, 1.124, 12.593], [2.665, 1.871, 18.48], [2.458, 9.793, 16.402], [3.087, 5.196, 12.51], [5.721, 7.012, 19.695], [5.558, 5.6, 15.572], [10.004, 3.976, 15.854], [2.213, 3.6, 18.356]]}, "structure_after_r2SCAN": {"cell_angstrom": [10.5, 10.5, 29.0], "elements": "Si Si O O O Si O Si Si O O Si O O Si O O O O O O Si O O Si Si Si Si O O O Si O O O O Si O Si O O O O O Si O O O Si O O Si O Si O O Si O O O Si O Si O O O O O Si O Si O O O O Hf O Hf O Hf O O Hf O Hf Hf O O Hf O O O Hf O Hf O Hf O O O Hf O Hf O Hf Hf O Hf O O O O O O O O O O O O Hf O O O O Hf Hf O O Hf O O O Hf Hf Hf O Hf O O Hf O O O Lu Lu Lu O O O Lu O Lu O Lu O Al O O O O O O Al", "tags": "01101100010001111011011010111101100111011111110010010011101000001100010021211111222212222112121221111122111221211121212122121212122221222111221111111111111111111111", "positions_angstrom": [[5.265, 9.789, 6.384], [7.555, 5.764, 9.445], [8.504, 1.631, 15.759], [4.364, 3.748, 6.789], [8.611, 5.176, 10.53], [1.502, 5.571, 12.666], [2.082, 4.79, 7.439], [4.171, 7.804, 8.397], [0.012, 1.104, 7.111], [5.4, 10.363, 10.638], [4.382, 6.175, 8.117], [0.307, 8.926, 6.119], [2.952, 1.602, 7.594], [1.479, 7.181, 12.762], [8.974, 9.196, 11.164], [1.05, 1.028, 11.642], [7.639, 6.428, 12.868], [5.263, 8.869, 7.761], [9.71, 2.795, 10.961], [9.075, 0.268, 10.883], [6.665, 4.502, 8.91], [3.916, 9.843, 10.551], [1.793, 2.927, 9.346], [0.81, 10.486, 6.222], [0.315, 8.122, 13.493], [8.231, 9.89, 6.356], [6.736, 5.98, 16.382], [6.783, 7.314, 11.902], [3.302, 2.522, 11.98], [2.641, 1.096, 14.3], [0.596, 0.721, 8.609], [6.567, 3.022, 12.746], [1.125, 4.859, 14.066], [3.448, 6.298, 5.748], [4.139, 8.991, 5.458], [7.474, 8.849, 11.74], [1.013, 4.589, 15.73], [9.558, 1.281, 13.234], [2.056, 1.378, 8.927], [5.234, 4.082, 12.938], [9.307, 8.254, 9.919], [6.819, 7.51, 16.973], [6.634, 6.768, 10.356], [6.556, 2.841, 11.096], [9.951, 4.301, 10.48], [2.134, 3.516, 16.256], [1.498, 8.148, 5.328], [10.365, 4.466, 8.916], [9.996, 1.367, 11.694], [6.758, 9.815, 5.698], [2.825, 8.132, 7.539], [5.801, 3.46, 9.799], [8.307, 6.558, 8.209], [2.994, 7.885, 5.931], [3.847, 8.316, 9.918], [2.892, 0.343, 9.812], [3.99, 3.914, 11.872], [8.932, 0.849, 6.748], [9.951, 8.692, 12.29], [9.318, 9.075, 5.43], [3.603, 5.219, 7.009], [0.397, 2.699, 7.0], [4.455, 2.186, 7.395], [5.073, 0.924, 6.558], [4.503, 4.266, 10.39], [0.474, 5.014, 11.561], [5.297, 2.321, 8.794], [10.45, 8.149, 7.538], [1.056, 3.74, 8.109], [5.361, 7.724, 12.606], [9.045, 8.014, 8.367], [8.076, 9.159, 7.789], [2.062, 5.625, 23.439], [4.322, 10.182, 17.745], [9.058, 5.625, 23.436], [9.935, 0.405, 14.953], [9.101, 6.653, 18.584], [3.825, 5.976, 19.351], [7.491, 2.45, 18.038], [7.438, 0.712, 19.292], [9.051, 2.816, 23.495], [2.056, 0.375, 23.445], [0.309, 1.667, 23.073], [0.312, 0.413, 21.49], [9.454, 2.588, 17.226], [9.064, 9.504, 21.976], [9.062, 0.376, 23.447], [0.308, 3.139, 21.687], [3.81, 6.915, 23.071], [6.776, 4.945, 17.65], [5.251, 9.887, 14.685], [5.559, 8.065, 23.498], [7.385, 5.809, 19.434], [5.555, 0.374, 23.432], [2.125, 7.761, 17.016], [7.317, 0.408, 21.489], [2.06, 4.252, 21.968], [8.954, 4.515, 19.917], [2.146, 4.468, 19.853], [9.546, 1.208, 18.753], [5.553, 3.253, 18.091], [5.611, 9.752, 19.9], [9.055, 4.25, 21.97], [7.296, 5.661, 21.489], [0.2, 5.542, 19.316], [3.833, 0.539, 19.407], [0.412, 3.876, 18.172], [5.552, 4.255, 21.972], [2.062, 2.817, 23.496], [4.838, 2.086, 16.525], [2.06, 8.067, 23.497], [3.94, 7.458, 17.824], [2.077, 9.89, 19.781], [3.131, 7.363, 15.118], [7.314, 8.385, 21.686], [0.55, 1.301, 16.464], [5.555, 5.623, 23.45], [8.91, 9.56, 19.867], [3.798, 0.406, 21.484], [0.278, 8.788, 17.575], [5.56, 9.496, 21.968], [5.552, 2.815, 23.496], [1.844, 6.815, 18.958], [3.811, 8.382, 21.679], [10.04, 7.188, 14.52], [3.804, 1.666, 23.065], [2.715, 1.296, 16.303], [3.807, 3.129, 21.671], [5.629, 4.492, 19.852], [7.309, 6.914, 23.073], [0.312, 8.385, 21.676], [0.314, 5.662, 21.484], [7.302, 3.135, 21.677], [0.149, 10.086, 19.119], [0.312, 6.919, 23.067], [2.061, 9.503, 21.97], [3.814, 5.658, 21.488], [5.578, 8.661, 18.179], [8.183, 5.903, 15.726], [7.014, 10.16, 17.682], [7.305, 1.669, 23.067], [9.065, 8.065, 23.499], [3.832, 4.496, 17.995], [5.505, 1.759, 19.422], [9.084, 7.79, 16.479], [5.918, 10.162, 12.643], [4.492, 6.254, 13.917], [6.275, 1.592, 13.456], [8.646, 9.526, 15.333], [1.108, 6.019, 16.507], [3.203, 9.344, 14.383], [7.866, 3.667, 13.321], [6.463, 0.78, 15.797], [3.432, 10.035, 12.184], [9.007, 5.221, 13.965], [0.914, 9.443, 14.184], [2.508, 1.112, 12.535], [2.693, 1.916, 18.378], [2.437, 9.764, 16.314], [3.071, 5.204, 12.379], [5.737, 7.052, 19.504], [5.529, 5.56, 15.475], [10.014, 3.968, 15.708], [2.228, 3.634, 18.204]]}, "run_times": ["melt and quench of 2 cells with the learned potential PET-MAD, 64 runs (164 atoms): 2,341 to 5,345 s each on 4 vCPUs (AMD EPYC, Intel Xeon).", "r²SCAN relaxation, 128 runs (164 atoms): 129 to 1,800 s each on 16 vCPUs (AMD EPYC, Intel Xeon).", "HSE06 single point, 4 runs (164 atoms): 453 to 1,175 s each on 16 vCPUs (AMD EPYC, Intel Xeon)."]}